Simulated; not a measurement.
{"formula": "C16H15ClN2O2S", "space_group": "P-1", "property": "relaxed structure and formation energy", "method": {"name": "r²SCAN+rVV10", "program": "dft", "known_error": "On molecular and organic crystals with hydrogen in our tests, none with a Hubbard U, it put 14 formation energies 0.1 eV per atom below their measured enthalpies, and made volumes 5% too small, on average. Its competing phases and elements may have used any of our builds. Put on one zero, their energies agreed within 0.13 meV per atom in nine of ten, but about one magnetic run in fifty ended in another state."}, "notes": ["The hull is built from a list of measured and predicted phases of these elements, in the same method. Most of those were relaxed by a learned potential and then loosely by DFT, which in a few left the potential's cell as it was.", "The formation energy leaves out zero-point energy, which matters with so much hydrogen, and in our tests those of compounds rich in N–H bonds lay 0.06 to 0.19 eV per atom below their measured enthalpies.", "The cohesive energy is relative to free atoms, and not to free molecules.", "An organic compound can lie far above the hull and still keep, since its bonds change only over high barriers.", "The groups are judged by their atoms' distances, and leave out bonds to metals.", "A label such as C1 counts that element's sites, in the structure's order.", "The formation energy is relative to graphite, H₂ molecules, O₂ molecules, N₂ molecules, orthorhombic S₈ and Cl₂ molecules.", "Our list of phases has no other structure of this formula, so none was compared.", "In a crystal of molecules, the gap in r²SCAN+rVV10 was typically 35 to 45% narrower than by G₀W₀ in our tests."], "structure": {"cell": {"a": 7.138, "b": 9.092, "c": 11.898, "alpha": 84.54, "beta": 85.32, "gamma": 71.79}, "sites": [["C", "2i", -0.001, 0.0151, 0.2362], ["C", "2i", 0.0165, 0.2774, 0.515], ["C", "2i", 0.0226, 0.9107, 0.1416], ["C", "2i", 0.0464, 0.9137, 0.3451], ["C", "2i", 0.0693, 0.1794, 0.612], ["C", "2i", 0.1515, 0.7164, 0.5392], ["C", "2i", 0.2134, 0.9075, 0.4003], ["C", "2i", 0.2514, 0.7663, 0.0027], ["C", "2i", 0.2685, 0.8093, 0.4974], ["C", "2i", 0.2808, 0.5586, 0.8816], ["C", "2i", 0.2808, 0.437, 0.819], ["C", "2i", 0.4009, 0.5586, 0.2672], ["C", "2i", 0.4036, 0.4373, 0.2045], ["C", "2i", 0.4517, 0.8019, 0.5537], ["C", "2i", 0.438, 0.6228, 0.8727], ["C", "2i", 0.4423, 0.3789, 0.7453], ["H", "2i", 0.0973, 0.0864, 0.221], ["H", "2i", 0.1063, 0.3498, 0.4814], ["H", "2i", 0.1543, 0.9097, 0.7604], ["H", "2i", 0.193, 0.6382, 0.6142], ["H", "2i", 0.1988, 0.1758, 0.6553], ["H", "2i", 0.1598, 0.3882, 0.8279], ["H", "2i", 0.3038, 0.9794, 0.3658], ["H", "2i", 0.3094, 0.9208, 0.101], ["H", "2i", 0.2768, 0.6041, 0.3262], ["H", "2i", 0.4178, 0.8527, 0.6357], ["H", "2i", 0.3833, 0.0723, 0.86], ["H", "2i", 0.4493, 0.2828, 0.6962], ["H", "2i", 0.4833, 0.0928, 0.1109], ["H", "2i", 0.4603, 0.1358, 0.4981], ["H", "2i", 0.4569, 0.3182, 0.43], ["O", "2i", 0.1066, 0.1457, 0.8777], ["O", "2i", 0.4792, 0.9919, 0.1464], ["N", "2i", 0.2, 0.874, 0.0819], ["N", "2i", 0.4179, 0.7402, 0.9418], ["S", "2i", 0.1001, 0.6551, 0.9789], ["Cl", "2i", 0.2127, 0.3565, 0.2239]], "relaxed_in": "r²SCAN+rVV10", "before_relaxation": {"source": "a measured one from the Crystallography Open Database", "space_group": "P-1", "cell": {"a": 7.277, "b": 9.257, "c": 12.085, "alpha": 83.95, "beta": 84.31, "gamma": 72.13}, "sites": [["C", "2i", 0.0005, 0.0051, 0.2349], ["C", "2i", 0.0235, 0.2783, 0.5162], ["C", "2i", 0.0237, 0.903, 0.1412], ["C", "2i", 0.0447, 0.9062, 0.3432], ["C", "2i", 0.0708, 0.1846, 0.6135], ["C", "2i", 0.1374, 0.7184, 0.5372], ["C", "2i", 0.2048, 0.9026, 0.3981], ["C", "2i", 0.2513, 0.7633, 0.0022], ["C", "2i", 0.2537, 0.8086, 0.4956], ["C", "2i", 0.2842, 0.5618, 0.8821], ["C", "2i", 0.2861, 0.4433, 0.8195], ["C", "2i", 0.3987, 0.5505, 0.2639], ["C", "2i", 0.4035, 0.4326, 0.2016], ["C", "2i", 0.4298, 0.8049, 0.5527], ["C", "2i", 0.438, 0.6247, 0.8739], ["C", "2i", 0.447, 0.388, 0.7473], ["H", "2i", 0.0903, 0.0675, 0.2194], ["H", "2i", 0.102, 0.3403, 0.4863], ["H", "2i", 0.1334, 0.9255, 0.7592], ["H", "2i", 0.1688, 0.6535, 0.6033], ["H", "2i", 0.1813, 0.1826, 0.6502], ["H", "2i", 0.1808, 0.4018, 0.8261], ["H", "2i", 0.2826, 0.9654, 0.3689], ["H", "2i", 0.285, 0.9074, 0.0985], ["H", "2i", 0.2903, 0.5898, 0.3144], ["H", "2i", 0.3894, 0.8551, 0.6224], ["H", "2i", 0.4, 0.0728, 0.862], ["H", "2i", 0.4525, 0.3063, 0.7043], ["H", "2i", 0.477, 0.0762, 0.1127], ["H", "2i", 0.4924, 0.1416, 0.4963], ["H", "2i", 0.493, 0.301, 0.4308], ["O", "2i", 0.1037, 0.1503, 0.8776], ["O", "2i", 0.4792, 0.9858, 0.1437], ["N", "2i", 0.1987, 0.8682, 0.0817], ["N", "2i", 0.4164, 0.7405, 0.9429], ["S", "2i", 0.1041, 0.654, 0.9784], ["Cl", "2i", 0.2157, 0.3524, 0.2185]]}}, "values": {"formation_energy_eV_per_atom": -0.177, "energy_above_hull_meV_per_atom": 194, "cohesive_energy_eV_per_atom": 4.99, "band_gap_eV": 3.38, "gap_is_direct": false, "least_direct_gap_eV": 3.41, "density_g_per_cm3": 1.53, "volume_Å3_per_atom": 9.85, "magnetic_order": "none", "covalent_groups_of_non_metals_per_formula_unit": {"C16H13ClN2OS": 1, "H2O": 1}, "dimensions_of_bonding": 0, "is_polar": false, "nearest_neighbours_Å": {"H–O": 0.97, "H–N": 1.05, "C–H": 1.08, "C–O": 1.23, "C–N": 1.31, "C–C": 1.38, "C–Cl": 1.73, "C–S": 1.74}, "neighbours": {"C1": "2 H at 1.09 Å (109° apart) and 2 C at 1.51 Å (C–C–C 108°)", "C2, C5, C6, C7, C11, C12 and C16": "1 H at 1.08 to 1.09 Å and 2 C at 1.38 to 1.40 Å (C–C–C 118 to 121°)", "C3": "1 O at 1.23 Å, 1 N at 1.36 Å and 1 C at 1.51 Å", "C4 and C9": "3 C at 1.39 to 1.51 Å", "C8": "2 N at 1.31 and 1.37 Å (122° apart) and 1 S at 1.75 Å", "C10": "2 C at 1.39 and 1.41 Å (122° apart) and 1 S at 1.74 Å", "C13": "2 C at 1.38 and 1.40 Å (120° apart) and 1 Cl at 1.73 Å", "C14": "3 H (2 at 1.09 and 1 at 1.10 Å) and 1 C at 1.50 Å", "C15": "1 N at 1.37 Å and 2 C at 1.40 and 1.41 Å", "H1, H2, H3, H4, H5, H6, H7, H9, H10, H12, H14 and H15": "1 C at 1.08 to 1.10 Å", "H8": "1 N at 1.05 Å, facing 1 O at 1.69 Å (N–H···O 174°)", "H11": "1 O at 0.97 Å, facing 1 O at 1.88 Å (O–H···O 165°)", "H13": "1 O at 0.98 Å, facing 1 N at 1.90 Å (O–H···N 160°)", "O1": "1 C at 1.23 Å", "O2": "2 H at 0.97 and 0.98 Å (103° apart)", "N1": "1 H at 1.05 Å and 2 C at 1.36 and 1.37 Å (C–N–C 123°)", "N2": "2 C at 1.31 and 1.37 Å (110° apart)", "S": "2 C at 1.74 and 1.75 Å (88° apart)", "Cl": "1 C at 1.73 Å"}, "lowest_mixture_of_other_formulas": [{"formula": "C", "share_of_atoms": 0.412}, {"formula": "H2O", "space_group": "R-3", "share_of_atoms": 0.162, "formation_energy_eV_per_atom": -1.067, "structure_is_from": "the Materials Project"}, {"formula": "NH4Cl", "space_group": "P-43m", "share_of_atoms": 0.162, "formation_energy_eV_per_atom": -0.706, "structure_is_from": "the Materials Project"}, {"formula": "(NH4)2S", "space_group": "Fm-3m", "share_of_atoms": 0.112, "formation_energy_eV_per_atom": -0.377, "structure_is_from": "OQMD"}, {"formula": "CH4", "space_group": "I-43m", "share_of_atoms": 0.101, "formation_energy_eV_per_atom": -0.258, "structure_is_from": "the Materials Project"}, {"formula": "(NH4)2S5", "space_group": "P2_1/c", "share_of_atoms": 0.051, "formation_energy_eV_per_atom": -0.3, "structure_is_from": "the Materials Project"}], "energy_above_that_mixture_meV_per_atom": 194}, "measured": ["Measured at 173 K: a = 7.277 Å, b = 9.257 Å, c = 12.085 Å, α = 83.95°, β = 84.31° and γ = 72.13° (Praveen et al., Acta Crystallographica E, 2011; COD 2231935). The relaxed volume is 5.1% smaller. In the measured cell, the relaxed fractional coordinates put every atom but H within 0.16 Å of its measured place, and every H within 0.27 Å. A measured place of H is often rough, above all where it was found with X-rays, which hardly see H and put it too near the atom that it is bonded to."], "notes_on_the_results": {"notes": ["DFT reaches this structure both by itself and after a learned potential has taken the relaxation's first steps. No distortion of lower symmetry was looked for, except any that an order of spins or orbitals brings, so the crystal may be unstable against one.", "Its volume ends 5% smaller than in the measured structure from which it began. The calculation leaves out thermal and zero-point expansion.", "The strongest bonds, judged by their lengths, form separate C₁₆H₁₃ON₂SCl and H₂O groups, and the shortest contact between those is H–O at 1.69 Å. Between atoms other than H it is O–N at 2.73 Å.", "No moments survive from a start with parallel spins.", "The band gap is indirect, from a point near k = (0.17, 0.04, 0.08) to a point near k = (0.15, 0.43, 0.36). The least direct gap lies at a point near k = (0.27, 0.36, 0.48). Here k is in the reciprocal axes of the conventional cell."]}, "run_times": {"relaxation_and_ground_state": ["The learned potential PET-MAD, first guess at the structure, which DFT may not use (74 atoms): 45 s on 4 vCPUs (Intel Xeon).", "r²SCAN+rVV10 single point, 2 runs (74 atoms, spin-polarised): 17 s (18 k-points) and 19 s (12 k-points) on 16 vCPUs (AMD EPYC).", "r²SCAN+rVV10 relaxation, 3 runs (74 atoms): from 29 s (12 k-points, 12 steps) to 45 s (12 k-points, 15 steps) on 16 vCPUs (AMD EPYC), summing to 1.9 min.", "r²SCAN+rVV10 single point with band energies, 3 runs (74 atoms, 18 k-points): from 18 s (bands at 30 k-points) to 27 s (bands at 66 k-points) on 16 vCPUs (AMD EPYC), summing to 70 s.", "Together these used 62 vCPU-minutes."]}}